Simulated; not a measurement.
{"film": "amorphous In–Ga–Zn oxide (In:Ga:Zn = 3:1:2)", "defect": "one added H", "method": "Plane-wave PAW DFT in VASP 6.6.1, with the potentials In_d, Ga_d_GW, Zn, O and H, at 450 eV, in a periodic amorphous cell of about 72 metal atoms, made self-consistent at the one k-point (¼, ¼, ¼). Each run begins with a rough one in PBEsol, which in a charged cell gives a BRMIX warning, as it starts from neutral atoms. Every run is a single point at a structure that r²SCAN relaxed in our DFT code, in a cell that a learned potential had quenched. A defect's structure is a minimum from a search about one site. It needn't be the lowest there, nor its charge the stable one. The cell has one defect for about 100 O, and a uniform background cancels any charge. Its O are matched to the perfect film's by the least movement, which also names any vacant site, and a distance from the defect is from the nearest of that site and its H. r²SCAN and LAK are meta-GGAs, and HSE06 is a screened hybrid. A hyperfine coupling, as ESR or ENDOR sees it, is between the cell's one unpaired electron and a nucleus, with the atoms at rest, scalar relativity and no spin–orbit coupling. It has an isotropic (Fermi contact) part and a dipolar one, and its principal values include both. The core's polarisation is included for O, and left out for the metals. The nuclear g-factors are 5.586 for ¹H, −0.758 for ¹⁷O, 1.231 for ¹¹⁵In, 1.344 for ⁶⁹Ga and 0.350 for ⁶⁷Zn, from PySCF's table. An atom's spin is that within its own sphere, so the atoms' spins add up to less than one, and H's small sphere holds only about 37% of a neutral H atom's. The spread is the share of the atoms over which the spin lies, by the participation ratio of their spins' sizes. The pattern's standard deviation is that in field of all the ESR lines together, resolved splittings included, from the couplings of all the cell's In, Ga and H, taken as those isotopes, over all directions, at a g of 2 and in a much greater field. It isn't one line's width, and where one nucleus gives most of it, ESR may see separate lines. In, Ga and Zn count as bonded to O within 2.65, 2.35 and 2.5 Å, and to H within 2.45, 2.2 and 2.25, and H to O within 1.3.", "film's_making": "The film is modelled by 7 cubic, periodic and stoichiometric cells of 168 atoms, with no surface and no hydrogen of their own. A learned potential cooled each from a melt, at 10 K/ps from 1,900 to 700 K, at no pressure. 1 more of this film's cells was dropped for beginning to crystallise. r²SCAN relaxed the cells to zero pressure, though a cube keeps a shear stress of about 1 GPa, and aged them: it put a vacancy (neutral, and +2) or a proton at each O, or a hydride beside each metal atom, relaxed, undid that and relaxed again, and kept any form that was over 0.04 eV lower with no O–O or metal–metal bond. A wider search can still find lower ones. A sputtered or ALD film isn't made so, and its structure may differ.", "known_errors": "Such a form is almost never the stable one, and many sites have none. Of about 2,100, 99% lay over the mean of the two neighbouring charges in HSE06, and a neutral H atom by 1.7 to 3.2 eV. In eight small radicals in r²SCAN, each element's largest principal values were on average within 3% of those of PySCF with all electrons. In another, whose spin lies in a p orbital of O, r²SCAN's isotropic part there was 50% too large, and HSE06's 4%. At a Zn with spin in its d shell, the core's term that is left out can exceed the isotropic coupling. In six defects' cells in r²SCAN, four k-points moved the largest isotropic coupling by at most 3%, though in three the gap closed, so a larger cell, which wasn't tried, might not hold the electron so. LAK's and HSE06's values are at r²SCAN's structure, and would differ at their own. No second code has repeated a film.", "lab_check": "Against the largest principal values at ten nuclei, of interstitial Zn in ZnSe, H in CaF₂, muonium in MgO and the radicals ZnH, GaO and InO, HSE06's median miss was 5%, with eight within 30%, which passes our bars of 15% and three quarters. r²SCAN's was 5%, and LAK's 6%. But the only Ga and In among them, in GaO and InO, were 46 and 68% too small in HSE06, 30 and 44% in r²SCAN, and 10 and 12% in LAK. We found no measured coupling of a vacancy, or in a film.", "series": "Hyperfine couplings: added H atoms in amorphous In–Ga–Zn oxide (In:Ga:Zn = 3:1:2)", "cell": {"name": "cell 7, site 147", "atoms_with_no_defect": "In36 Ga12 Zn24 O96", "side_Å": 12.89, "film's_density_g/cm³": 6.19}, "charge": "0", "hydrogen_is": "H on metal", "about_this_form": ["This form is a minimum in r²SCAN, but not in HSE06. Relaxing it in HSE06 in our DFT code led to another structure, with a move of 1.9 Å and a formation energy about 2.4 eV lower, whose highest electron lies in the conduction band. All values here, HSE06's included, are at r²SCAN's structure."], "electrons": "one fewer than O²⁻, OH⁻, H⁻ and H₂ need, as with a neutral H atom or a hole on O", "spin's_spread": {"r²SCAN": 0.047, "LAK": 0.047, "HSE06": 0.036}, "atom_with_the_most_spin_in_its_sphere": {"r²SCAN": "H 168", "LAK": "H 168", "HSE06": "H 168"}, "nuclei,_which_are_any_H_and_the_atoms_with_the_most_spin_or_contact_density": [{"nucleus": "¹H of atom 168", "neighbours_(and_how_many_O_each_metal_has)": "Zn at 1.90 Å (4 O), In at 2.08 Å (5 O), In at 2.44 Å (5 O); nearest O at 2.27 and 2.30 Å", "spin_in_s,_p_and_d": {"r²SCAN": "0.198 0.001 0.000", "LAK": "0.192 0.001 0.000", "HSE06": "0.233 0.000 0.000"}, "isotropic_coupling_MHz": {"HSE06": 887}, "principal_values_MHz": {"HSE06": [883, 888, 891]}}, {"nucleus": "¹⁷O of atom 149", "neighbours_(and_how_many_O_each_metal_has)": "Zn at 2.00 Å (4 O), In at 2.13 Å (5 O), In at 2.14 Å (6 O); H at 2.27 Å", "from_the_defect_Å": 2.27, "in_the_perfect_film": "Zn at 2.01 Å (4 O), In at 2.09 Å (5 O), In at 2.14 Å (6 O)", "moved_from_there_Å": 0.07, "spin_in_s,_p_and_d": {"r²SCAN": "0.005 0.149 0.000", "LAK": "0.005 0.161 0.000", "HSE06": "0.006 0.159 0.000"}, "isotropic_coupling_MHz": {"HSE06": -37}, "principal_values_MHz": {"HSE06": [-6, -7, -98]}}, {"nucleus": "¹⁷O of atom 154", "neighbours_(and_how_many_O_each_metal_has)": "Zn at 2.00 Å (4 O), Zn at 2.05 Å (4 O), In at 2.11 Å (5 O), In at 2.20 Å (5 O)", "from_the_defect_Å": 2.52, "in_the_perfect_film": "Zn at 2.01 Å (4 O), Zn at 2.01 Å (4 O), In at 2.08 Å (5 O), In at 2.23 Å (5 O)", "moved_from_there_Å": 0.16, "spin_in_s,_p_and_d": {"r²SCAN": "0.003 0.093 0.000", "LAK": "0.003 0.096 0.000", "HSE06": "0.004 0.098 0.000"}, "isotropic_coupling_MHz": {"HSE06": -24.0}, "principal_values_MHz": {"HSE06": [-4.8, -5.2, -62.2]}}, {"nucleus": "⁶⁷Zn of atom 52", "neighbours": "O at 1.92, 2.00, 2.05 and 2.05 Å; H at 1.90 Å; nearest metal Ga at 3.00 Å", "from_the_defect_Å": 1.9, "in_the_perfect_film": "O at 1.92, 1.99, 2.01 and 2.03 Å; nearest metal Zn at 2.87 Å", "moved_from_there_Å": 0.16, "spin_in_s,_p_and_d": {"r²SCAN": "-0.006 -0.007 0.055", "LAK": "-0.007 -0.009 0.059", "HSE06": "-0.006 -0.005 0.042"}, "isotropic_coupling_MHz": {"HSE06": -28.3}, "principal_values_MHz": {"HSE06": [-19.0, -29.4, -36.6]}}, {"nucleus": "⁶⁷Zn of atom 71", "neighbours": "O at 1.91, 1.94, 2.00 and 2.04 Å; nearest metal In at 3.05 Å", "from_the_defect_Å": 4.03, "in_the_perfect_film": "O at 1.91, 1.95, 2.01 and 2.05 Å; nearest metal In at 3.04 Å", "moved_from_there_Å": 0.05, "spin_in_s,_p_and_d": {"r²SCAN": "-0.001 0.003 0.012", "LAK": "-0.001 0.003 0.013", "HSE06": "-0.001 0.003 0.007"}, "isotropic_coupling_MHz": {"HSE06": -3.7}, "principal_values_MHz": {"HSE06": [-0.9, -4.4, -5.7]}}, {"nucleus": "¹¹⁵In of atom 26", "neighbours": "O at 2.08, 2.11, 2.13, 2.21 and 2.22 Å; H at 2.08 Å; nearest metal Zn at 3.09 Å", "from_the_defect_Å": 2.08, "in_the_perfect_film": "O at 2.08, 2.08, 2.09, 2.19 and 2.22 Å; nearest metal In at 3.11 Å", "moved_from_there_Å": 0.04, "spin_in_s,_p_and_d": {"r²SCAN": "-0.009 -0.006 0.009", "LAK": "-0.008 -0.008 0.008", "HSE06": "-0.012 -0.008 0.011"}, "isotropic_coupling_MHz": {"HSE06": -317}, "principal_values_MHz": {"HSE06": [-301, -322, -328]}}, {"nucleus": "¹¹⁵In of atom 34", "from_the_defect_Å": 3.32, "in_the_perfect_film": "O at 2.12, 2.14, 2.14, 2.14, 2.34 and 2.40 Å; nearest metal In at 3.19 Å", "moved_from_there_Å": 0.01, "spin_in_s,_p_and_d": {"r²SCAN": "-0.002 -0.001 0.001", "LAK": "-0.002 -0.002 0.000", "HSE06": "-0.002 -0.001 0.000"}, "isotropic_coupling_MHz": {"HSE06": -42.5}, "principal_values_MHz": {"HSE06": [-42.0, -42.5, -43.1]}}, {"nucleus": "¹¹⁵In of atom 23", "neighbours": "O at 2.08, 2.08, 2.14, 2.18 and 2.30 Å; H at 2.44 Å; nearest metal In at 3.05 Å", "from_the_defect_Å": 2.44, "in_the_perfect_film": "O at 2.07, 2.08, 2.13, 2.18 and 2.28 Å; nearest metal In at 3.04 Å", "moved_from_there_Å": 0.05, "spin_in_s,_p_and_d": {"r²SCAN": "-0.003 -0.002 0.005", "LAK": "-0.003 -0.002 0.005", "HSE06": "-0.004 -0.002 0.005"}, "isotropic_coupling_MHz": {"HSE06": -98}, "principal_values_MHz": {"HSE06": [-91, -100, -103]}}], "ESR_pattern's_standard_deviation_mT": {"whole": {"r²SCAN": 30.3, "LAK": 28.2, "HSE06": 38.0}, "without_the_nucleus_that_adds_most": {"r²SCAN": 17.6, "LAK": 17.1, "HSE06": 19.7}}, "run_times": ["r²SCAN single point with spin, and hyperfine couplings, in VASP (169 atoms): 5,499 s on 16 vCPUs (AMD EPYC).", "LAK single point with spin, and hyperfine couplings, in VASP (169 atoms): 1,586 s on 16 vCPUs (Intel Xeon).", "HSE06 single point with spin, and hyperfine couplings, in VASP (169 atoms): 5,019 s on 32 vCPUs (AMD EPYC)."]}